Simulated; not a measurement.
{"formula": "LaMg3Bi3", "space_group": "R-3", "property": "point defect", "of": {"defect": "La on Mg's site"}, "method": {"name": "HSE06 supercell at one k-point, with the atoms held where r²SCAN+rVV10 left them after a search in PBEsol, and corrected for its size", "program": "VASP 6.6.1, with our DFT code for the band gap and the permittivities, our DFT code for the step to the valence-band top, our DFT code for the search for higher spins, and pydefect 0.10.1 for the correction", "known_error": "This sort of defect wasn't checked systematically, but donors' levels deeper than 0.1 eV were 0.3 eV from measured ones on average, and anion vacancies' 0.5 eV. Any check of this hybrid's levels against measurement, here or in the notes, used r²SCAN's step from the supercell's highest filled level to the valence-band top. None was repeated with the hybrid's own step, which is used here. That step is calculated in our DFT code, and is taken to be the same in VASP."}, "notes": ["Charges from +1 to −1 were calculated, in a supercell of 56 atoms whose images lie 12.2 Å apart. There, at one mean-value k-point, away from Γ, VASP relaxed ten defect structures with PBEsol, and then, with r²SCAN+rVV10, the best at each charge that the defect held. A relaxation stops, often at its first step in the second functional, once it is predicted to gain under 4 meV more in the first or 8 meV in the second, and that gain is counted. One that runs out of steps may have up to 50 meV left. The size correction (after Kumagai and Oba) uses a static permittivity of 18 to 24 by axis.", "Only the nearest neighbours are listed, so longer bonds may be left out.", "The remaining notes are on the crystal's structure and ground state.", "Without spin–orbit coupling, the gap in r²SCAN+rVV10 of a compound of Pb, Bi or Po can be far wider than the real one, as it is in PbTe and Bi₂Te₃.", "With spin–orbit coupling a gap in r²SCAN+rVV10 is usually too narrow, so it needn't be nearer the real one than the gap without."], "caution": "Some of these results are doubtful; see the notes after them.", "values": {"host_band_gap_eV": 1.04, "stable_charges": [1, 0], "transition_levels": [{"charges": "+1/0", "above_valence_band_eV": 0.72, "below_conduction_band_eV": 0.32}]}, "structure": {"cell": {"a": 8.25, "c": 22.95}, "sites": [["La", "6c", 0, 0, 0.1663], ["Mg", "18f", 0.0022, 0.3343, 0.6235], ["Bi", "18f", 0.0014, 0.3319, 0.42]], "relaxed_in": "r²SCAN+rVV10", "starting_structure": "a guess, made by putting other elements into another crystal's structure, and relaxing or resizing it with learned potentials"}, "ground_state": {"method": "r²SCAN+rVV10", "program": "our DFT code", "energy_above_hull_meV_per_atom": 0, "magnetic_order": "none"}, "notes_on_the_results": {"notes": ["VASP then ran HSE06 on four of the defect's structures and on the perfect cell, with the atoms held. Those are the states that were stable in r²SCAN or might become so, with any other spin that lay lowest in PBEsol but that neither of the two could hold, and the hybrid hasn't tested any other charge. The valence-band top is the perfect cell's highest level, moved by HSE06's own step from its k-point to the true top, and the gap of 1.0 eV is HSE06's by our DFT code. These values leave out spin–orbit coupling, which narrows the ground state's gap by 0.48 eV. The step from the perfect cell's highest filled level to the valence-band top is 0.21 eV, by two HSE06 runs in our DFT code on r²SCAN+rVV10's structures: the perfect supercell at its one k-point, and the crystal's own cell on a k-mesh. Having only one k-point shifts that level, usually downwards through the exact exchange, and counting the step from it cancels that error.", "As the Fermi level rises through the gap, the defect's charge goes from +1 to 0. (+1/0) lies 0.72 eV above the valence-band top and 0.32 eV below the conduction-band bottom. No negative state was found to be stable in the gap (though the crossing (0/−1) lies only 0.07 eV inside the conduction band).", "Counting from the valence-band top, the study from r²SCAN+rVV10's energies, in the same gap, has (+1/0) at 0.70 eV; (0/−1) at 1.02 eV.", "At a charge of +1, it has 4 Bi at 3.08 to 3.23 Å and 3 Mg at 3.56 to 3.74 Å, where Mg had 4 Bi at 2.91 to 2.98 Å and 3 Mg at 3.38 to 3.41 Å, and lies 0.4 Å off the site. At a charge of 0, with one unpaired electron and 69% of the atoms' spin on two La, it has 4 Bi at 3.09 to 3.26 Å and 3 Mg at 3.60 to 3.72 Å, where Mg had 4 Bi at 2.91 to 2.98 Å and 3 Mg at 3.38 to 3.41 Å, and lies 0.4 Å off the site.", "Where a closed shell's last filled and first empty orbitals lay close in energy and were at least partly localised, our DFT code relaxed it in r²SCAN+rVV10 both without spin and as a triplet. For the charge of −1, where they lay 0.22 eV apart, the triplet was then relaxed in VASP too, and there it lies 0.14 eV lower than the closed shell, and so takes its place. So the spin at −1 is unsure in r²SCAN+rVV10. Our DFT code then ran HSE06 on both spins, each held at its own structure in r²SCAN+rVV10. In HSE06 the triplet at −1 is 0.09 eV lower than the closed shell, but the closed shell is kept, since the other's wide orbital gains too much by exchange with itself in so small a cell. That is too near for HSE06 to settle the spin. No state with opposed spins and no net moment was sought.", "Where La has a partly filled d or f shell, its levels are less sure, since its structures and spins come from semilocal functionals, and a hybrid too can misplace such a shell. Much of the conduction-band bottom lies on La, whose 4f levels r²SCAN+rVV10 misplaces, so the defect's levels are less sure than usual."]}, "run_times": {"this_property": ["Our DFT code, r²SCAN single point, 2 runs (14 atoms): 7 s (25 k-points) and 18 s (98 k-points) on 4 vCPUs (AMD EPYC).", "Our DFT code, r²SCAN single point with band energies, 2 runs (14 atoms, 25 k-points): 8 s (bands at 32 k-points) and 15 s (bands at 44 k-points) on 16 vCPUs (AMD EPYC).", "Our DFT code, r²SCAN single point with band energies (14 atoms, 25 k-points, bands at 15 k-points): 11 s on 4 vCPUs (AMD EPYC).", "Our DFT code, HSE06 single point with band energies (14 atoms, 50 k-points, bands at 1 k-point): 2.5 min on 16 vCPUs (AMD EPYC).", "Our DFT code, r²SCAN single point with band energies (14 atoms, 50 k-points, bands at 4 k-points): 26 s on 4 vCPUs (Intel Xeon).", "Our DFT code, r²SCAN DFPT Γ-point phonons, permittivity and Born charges with their ground state (14 atoms, 4×4×4 k-mesh, 6×6×6 k-mesh for the density and further k-points of its own for the field's response): 3.4 min on 16 vCPUs (AMD EPYC).", "pydefect, finite-size charge corrections, 20 runs: 2 to 3 s each on 4 vCPUs, summing to 47 s.", "Our DFT code, r²SCAN+rVV10 relaxation of a supercell's atoms, to compare its spins, 2 runs (56 atoms, 1 k-point): 77 s (2 steps) and 3.8 min (spin-polarised, 3 steps) on 4 vCPUs (Intel Xeon).", "Our DFT code, HSE06 single point of a supercell, to compare its spins, 2 runs (56 atoms, 1 k-point): 1.9 min and 3.5 min (spin-polarised) on 4 vCPUs (Intel Xeon).", "Our DFT code, HSE06 single point of the perfect supercell for the step to the valence-band top (56 atoms, 1 k-point): 94 s on 16 vCPUs (Intel Xeon).", "Our DFT code, HSE06 single point with band edges for the step to the valence-band top (14 atoms, 64 k-points): 80 s on 16 vCPUs (Intel Xeon).", "Its runs, timed or not, include those on the perfect crystal, and the semilocal search for the defect's structures."]}}